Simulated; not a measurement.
{"formula": "YScO2Te", "space_group": "P2_1/m", "property": "band gap under pressure", "method": {"name": "r²SCAN, from cells of slightly less and more volume with the shape and atoms relaxed, at 0 K", "program": "dft", "known_error": "In our tests of r²SCAN on nine mostly stiff crystals without moments, the gap's dE/d ln V was on average 1.0 eV from the measured one and its dE/dP 7 meV per GPa, though a soft crystal's error per GPa can be many times that."}, "notes": ["The slopes leave out spin–orbit coupling, which can change them.", "The remaining notes are on the crystal's structure and ground state.", "The gap in r²SCAN is typically 20 to 30% too narrow, by our tests."], "caution": "Some of these results are doubtful; see the notes after them.", "values": {"gap_slope_with_pressure_meV_per_GPa": 9.6, "gap_slope_with_log_volume_eV": -0.86, "least_direct_gap_slope_with_log_volume_eV": -4.88, "hydrostatic_bulk_modulus_GPa": 88.9}, "structure": {"cell": {"a": 6.634, "b": 3.987, "c": 7.454, "beta": 108.28}, "sites": [["Y", "2e", 0.177, 0.25, 0.4276], ["Sc", "2e", 0.1423, 0.25, 0.9147], ["O", "2e", 0.982, 0.25, 0.6309], ["O", "2e", 0.9812, 0.25, 0.1092], ["Te", "2e", 0.5409, 0.25, 0.2455]], "relaxed_in": "r²SCAN", "starting_structure": "a calculated one from the Alexandria database"}, "ground_state": {"method": "r²SCAN", "program": "dft", "energy_above_hull_meV_per_atom": 4, "band_gap_eV": 1.63, "band_gap_with_spin_orbit_eV": 1.54, "magnetic_order": "none"}, "notes_on_the_results": {"notes": ["With 2% less and more volume (steps of 0.02 in ln V), and the shape and atoms relaxed, the pressure changes by +1.87 and −1.69 GPa, which is a bulk modulus of 88.9 GPa. Each 1% of volume changes a by 0.46%, b by 0.33% and c by 0.28%, and the angles too.", "The r²SCAN gap changes by +16 meV when squeezed and by −18 meV when stretched, so dE/d ln V is −0.86 eV and dE/dP is 9.6 meV per GPa.", "The least direct gap changes by +97 meV when squeezed and by −98 meV when stretched, so its dE/d ln V is −4.88 eV and its dE/dP is 54.9 meV per GPa.", "A slope of under 1 eV in the volume is within the method's error, so even its sign is unsure."]}, "run_times": {"this_property": ["r²SCAN relaxation in a fixed cell, 7 runs (10 atoms, 210 k-points): from 11 s (3 steps) to 20 s (5 steps) on 16 vCPUs (AMD EPYC), summing to 1.8 min.", "r²SCAN single point with band energies, 3 runs (10 atoms, 50 k-points, bands at 62 k-points): 12 to 15 s each on 4 vCPUs (AMD EPYC), summing to 39 s.", "Together these used 32 vCPU-minutes."]}}